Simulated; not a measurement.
{"formula": "Bi3(TeO6)(BO3)", "space_group": "P6_3", "property": "relaxed structure and ground state", "method": {"name": "HSEsol", "program": "dft", "in_general": "The crystal is relaxed with density functional theory in a plane-wave PAW code, using HSEsol, a hybrid of PBEsol with a quarter of exact exchange at short range, with spin. DFT starts from a learned potential's guess (PET-MAD or PET-OMat) where that lies near the starting structure, and from the starting structure too where the guess goes far. A few collinear magnetic orders are tried wherever a moment survives, and the relaxation keeps the starting symmetry unless such an order lowers it. All this is at 0 K, for perfectly ordered crystals, without zero-point energy, spin–orbit coupling, a Hubbard U or long-range dispersion forces. Here r²SCAN relaxes each crystal first and searches its magnetic orders. HSEsol then relaxes it again on a coarser k-mesh, and its energy is corrected to the usual mesh by the change that r²SCAN shows between the two. In HSE06, where we tested it, that leaves an error of about 2 meV per atom in an insulator, and up to 20 in a metal. Where both functionals give a crystal no moments and a gap of over 0.15 eV, and r²SCAN shows that the coarser mesh displaces its structure, that is corrected in the same way.", "caveats": ["Spin–orbit coupling, which is left out, may narrow this gap. In our tests on 266 insulators with bismuth, pooled over methods from PBE and r²SCAN to hybrids and G₀W₀, it took 0.45 eV off the gap in the median, and up to 1.7.", "HSEsol keeps HSE06's screening length, which HSE06's authors chose partly by its agreement with 13 solids' measured band gaps, and this crystal may have been among them."]}, "values": {"volume_Å3_per_atom": 13.7, "density_g_per_cm3": 7.87, "formation_energy_eV_per_atom": -1.475, "band_gap_eV": 3.98, "least_direct_gap_eV": 4.09, "magnetic_order": "none"}, "structure": {"cell": {"a": 8.72, "c": 5.826}, "sites": [["Bi", "6c", 0.0478, 0.346, 0], ["B", "2a", 0, 0, 0.1836], ["Te", "2b", "1/3", "2/3", 0.5274], ["O", "6c", 0.0793, 0.1806, 0.6784], ["O", "6c", 0.125, 0.5842, 0.7147], ["O", "6c", 0.2143, 0.7541, 0.3401]], "relaxed_in": "HSEsol", "starting_structure": "a measured one from the Crystallography Open Database", "before_relaxation": {"space_group": "P6_3", "cell": {"a": 8.751, "c": 5.898}, "sites": [["Bi", "6c", 0.0479, 0.3462, 0], ["B", "2a", 0, 0, 0.1819], ["Te", "2b", "1/3", "2/3", 0.5256], ["O", "6c", 0.0804, 0.1813, 0.6736], ["O", "6c", 0.126, 0.5853, 0.7111], ["O", "6c", 0.2135, 0.7536, 0.339]]}}, "measured": ["Measured at an unlisted temperature: a = 8.751 Å and c = 5.898 Å (Xia et al., Journal of the American Chemical Society, 2016; COD 4125285). The relaxed volume is 1.9% smaller. In the measured cell, the relaxed fractional coordinates put every atom within 0.02 Å of its measured place."], "notes_on_the_results": {"notes": ["Relaxed Bi₃(TeO₆)(BO₃): space group P6_3, 28 atoms in the primitive cell, 13.70 Å³ per atom, 7.87 g/cm³", "Neighbours: Bi has 6 O at 2.20 to 2.49 Å. B has 3 O at 1.37 Å. Te has 6 O (3 at 1.91 and 3 at 1.92 Å) [TeO₆ octahedron, angles 83 to 97°]. O1 has 1 B at 1.37 Å and 2 Bi at 2.27 and 2.46 Å. O2 has 1 Te at 1.92 Å and 2 Bi at 2.26 and 2.48 Å. O3 has 1 Te at 1.91 Å and 2 Bi at 2.20 and 2.49 Å.", "Formation energy: −1.475 eV per atom, from rhombohedral Bi (space group R-3m), α-rhombohedral B (space group R-3m), trigonal Te (space group P3_121) and O₂ molecules.", "Magnetism: no moments.", "r²SCAN had relaxed the crystal to 14.05 Å³ per atom.", "Band gap (HSEsol): 3.98 eV, indirect, from a point near k = (0, 0, 0.16) to Γ. At their nearest, the two edges' k-points lie 0.18 Å⁻¹ apart. The least direct gap is 4.09 eV, at a point near k = (0, 0, 0.09). Spin–orbit coupling, which is left out, may narrow this gap. In our tests on 266 insulators with bismuth, pooled over methods from PBE and r²SCAN to hybrids and G₀W₀, it took 0.45 eV off the gap in the median, and up to 1.7. On this structure r²SCAN's gap is 3.39 eV, and its least direct gap is 3.49 eV. Here k is in the reciprocal axes of the conventional cell."]}, "run_times": {"this_calculation": ["r²SCAN single point, 2 runs (28 atoms): 24 s (12 k-points) and 35 s (36 k-points, spin-polarised) on 4 vCPUs.", "r²SCAN single point, 2 runs (28 atoms, 175 k-points): 12 s each on 16 vCPUs (AMD EPYC).", "r²SCAN relaxation (28 atoms, 36 k-points, 7 steps): 17 s on 16 vCPUs (AMD EPYC).", "HSEsol relaxation (28 atoms, 12 k-points, 9 steps): 8.6 min on 16 vCPUs (AMD EPYC).", "r²SCAN single point with band energies (28 atoms, 36 k-points, bands at 53 k-points): 15 s on 16 vCPUs (AMD EPYC).", "r²SCAN single point with band energies (28 atoms, 36 k-points, bands at 10 k-points): 61 s on 4 vCPUs (Intel Xeon).", "HSEsol single point with band energies (28 atoms, 36 k-points, bands at 4 k-points): 2.8 min on 16 vCPUs (AMD EPYC).", "Together these used 3.4 vCPU-hours."]}}